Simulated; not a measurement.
{"formula": "Ca3Mg7In4", "space_group": "C2/m", "property": "relaxed structure and formation energy", "method": {"name": "r²SCAN", "program": "dft", "known_error": "On alloys and other crystals with few anions or none in our tests, it missed measured formation enthalpies by 0.05 eV per atom and volumes by 1.5% on average. Its competing phases and elements may have used any of our builds. Put on one zero, their energies agreed within 0.13 meV per atom in nine of ten, but about one magnetic run in fifty ended in another state."}, "notes": ["A learned potential took the relaxation's first steps, and DFT finished it. No distortion of lower symmetry was looked for, except any that an order of spins or orbitals brings, so the crystal may be unstable against one.", "The hull is built from a list of measured and predicted phases of these elements, in the same method. Most of those were relaxed by a learned potential and then loosely by DFT, which in a few left the potential's cell as it was.", "The states at the Fermi level are averaged over about 0.1 eV.", "A label such as Ca1 counts that element's sites, in the structure's order.", "The formation energy is relative to fcc Ca, hcp Mg and tetragonal In.", "Our list of phases has no other structure of this formula, so none was compared."], "structure": {"cell": {"a": 17.248, "b": 4.773, "c": 10.986, "beta": 126.38}, "sites": [["Ca", "2a", 0, 0, 0], ["Ca", "4i", 0.3006, 0, 0.2891], ["Mg", "2c", 0, 0, 0.5], ["Mg", "4i", 0.159, 0, 0.422], ["Mg", "4i", 0.3266, 0, 0.9881], ["Mg", "4i", 0.4895, 0, 0.6854], ["In", "4i", 0.1135, 0, 0.8293], ["In", "4i", 0.3406, 0, 0.737]], "relaxed_in": "r²SCAN", "before_relaxation": {"source": "a calculated one from the Alexandria database", "space_group": "C2/m", "cell": {"a": 17.418, "b": 4.783, "c": 10.98, "beta": 126.18}, "sites": [["Ca", "2a", 0, 0, 0], ["Ca", "4i", 0.2996, 0, 0.2903], ["Mg", "2c", 0, 0, 0.5], ["Mg", "4i", 0.1581, 0, 0.4241], ["Mg", "4i", 0.3277, 0, 0.9874], ["Mg", "4i", 0.4903, 0, 0.684], ["In", "4i", 0.1169, 0, 0.8297], ["In", "4i", 0.3429, 0, 0.7375]]}}, "values": {"formation_energy_eV_per_atom": -0.296, "energy_above_hull_meV_per_atom": 10, "cohesive_energy_eV_per_atom": 2.28, "band_gap_eV": 0.0, "states_at_fermi_level_per_eV_per_atom": 0.42, "unenhanced_sommerfeld_coefficient_mJ_per_K2_per_mol_of_atoms": 0.98, "density_g_per_cm3": 3.42, "volume_Å3_per_atom": 26.01, "magnetic_order": "none", "dimensions_of_bonding": 3, "is_polar": false, "nearest_neighbours_Å": {"Mg–In": 2.89, "Ca–In": 3.3}, "neighbours": {"Ca1": "6 In (2 at 3.42 and 4 at 3.49 Å) and 6 Mg (2 at 3.73 and 4 at 3.77 Å)", "Ca2": "4 In (2 at 3.30 and 2 at 3.45 Å) and 10 Mg at 3.44 to 3.69 Å", "Mg1": "2 In at 2.92 Å (180° apart), 6 Mg (4 at 3.21 and 2 at 3.32 Å) and 4 Ca at 3.67 Å", "Mg2": "3 In (2 at 2.96 and 1 at 2.99 Å), 5 Mg (2 at 3.17, 1 at 3.32 and 2 at 3.48 Å) and 4 Ca (1 at 3.51, 2 at 3.69 and 1 at 3.73 Å)", "Mg3": "4 In (2 at 2.89, 1 at 2.91 and 1 at 2.99 Å), 1 Mg at 3.07 Å and 5 Ca (2 at 3.44, 1 at 3.59 and 2 at 3.77 Å) [2 more Mg at 3.68 Å]", "Mg4": "3 In (1 at 2.94 and 2 at 2.96 Å), 5 Mg (1 at 3.07, 2 at 3.17 and 2 at 3.21 Å) and 2 Ca at 3.46 and 3.57 Å", "In1": "6 Mg at 2.89 to 2.99 Å and 3 Ca (1 at 3.42 and 2 at 3.45 Å)", "In2": "5 Mg at 2.91 to 2.99 Å and 4 Ca (2 at 3.30 and 2 at 3.49 Å)"}, "lowest_mixture_of_other_formulas": [{"formula": "CaMgIn", "space_group": "P-62m", "share_of_atoms": 0.429, "formation_energy_eV_per_atom": -0.419, "structure_is_from": "OQMD"}, {"formula": "Mg", "share_of_atoms": 0.357}, {"formula": "CaIn2", "space_group": "P6_3/mmc", "share_of_atoms": 0.214, "formation_energy_eV_per_atom": -0.594, "structure_is_from": "the Materials Project"}], "energy_above_that_mixture_meV_per_atom": 10}, "notes_on_the_results": {"notes": ["The relaxed crystal is itself among the listed phases, one from Alexandria.", "No moments survive from a start with parallel spins."]}, "run_times": {"relaxation_and_ground_state": ["The learned potential PET-MAD, first guess at the structure, which DFT may not use (14 atoms): 14 s on 4 vCPUs (AMD EPYC).", "r²SCAN single point, 2 runs (14 atoms): 15 s (96 k-points, light settings) and 25 s (36 k-points, spin-polarised) on 4 vCPUs (AMD EPYC).", "r²SCAN single point, 2 runs (14 atoms): 11 s (96 k-points, spin-polarised, light settings) and 13 s (288 k-points) on 16 vCPUs (AMD EPYC).", "r²SCAN relaxation, 2 runs (14 atoms): 13 s (120 k-points, 4 steps) and 28 s (288 k-points, 5 steps) on 16 vCPUs (AMD EPYC).", "r²SCAN single point with band energies (14 atoms, 135 k-points, bands at 182 k-points): 27 s on 16 vCPUs (AMD EPYC).", "Together these used 28 vCPU-minutes."]}}